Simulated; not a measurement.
{"property": "energy of a planar fault", "host": "Ir", "host_structure": "fcc", "fault": "coherent twin boundary on (1 1 1)", "condition": "−3% of normal strain", "series": ["The coherent twin boundary on (1 1 1) in fcc Ir, by normal strain"], "definition": "The energy is the excess over the perfect crystal, for each unit of the fault's area. The strain lies along the normal, with the plane's lattice held. Every functional's energy is at r²SCAN's constant normal stress, and counts the work done against that, which is most of the strain's effect, so their agreement on it says little.", "method": "r²SCAN, with plane waves and PAW, in a periodic cell of 16 atoms with no vacuum, and two boundaries in its 34 Å. The stacking defines the structure, so none was searched for. The atoms and the cell relaxed along the normal, keeping the threefold symmetry. The plane waves faded out smoothly about a cutoff of 570 eV, with Gaussian smearing of 0.2 eV, and energies are taken to zero width. It was relaxed on 22×22×2 k-points, and its energy is on 41×41×4. The DFT code's search for lower electronic states ran on each final structure, on the coarser mesh, and included magnetic ones. PBEsol, RPBE and LDA repeated it as single points on r²SCAN's structures, at 330, 330 and 330 eV. The structures were scaled by 0.996 for PBEsol, 1.011 for RPBE and 0.991 for LDA, which brings the pure host to that functional's own volume. There is no spin–orbit coupling, and no vibration or temperature. Neighbours are listed out to 3.32 Å, or to 1.22 times the nearest one's distance if that is more.", "known_errors": "Against measured intrinsic faults in eight fcc metals, three of them from compilations, the median error was 7% (11 mJ/m²) in r²SCAN, 9% in PBEsol and 21% in RPBE. Other stackings weren't checked, nor any hcp metal but Co. Cells half as long again moved 14 faults' energies by 1.2 mJ/m² (0.5%) on average, and at most by 9 (2.5%). A metal's expansion is an estimate, corrected by the finer mesh's stress and a guessed stiffness, and can differ by 0.05 Å from its relaxed structure's. The effect of strain or of carriers hasn't been checked against measurements.", "fault_energy_mJ_per_m2": {"r2SCAN": 201, "PBEsol": 179, "RPBE": 164, "LDA": 186}, "agreement": "The methods agree on the sign. They span 37, or 20% of their mean size.", "at_the_fault_r2SCAN": {"energy_for_each_cell_of_the_plane_meV": 80.2, "area_of_that_cell_ang2": 6.4, "on_the_coarser_mesh_mJ_per_m2": 197, "expansion_along_the_normal_ang": -0.01, "layers_by_cubic_or_hexagonal_stacking": "cccchccccccchccc", "nearest_inequivalent_atoms": [{"element": "Ir", "height_ang": -4.3, "stacking": "cubic", "neighbours_ang": "3 Ir at 2.658, 3 Ir at 2.668, 6 Ir at 2.719", "bader_charge_e": 0.0}, {"element": "Ir", "height_ang": -2.16, "stacking": "cubic", "neighbours_ang": "3 Ir at 2.658, 3 Ir at 2.667, 6 Ir at 2.719", "bader_charge_e": 0.01}, {"element": "Ir", "height_ang": 0.0, "stacking": "hexagonal", "neighbours_ang": "6 Ir at 2.667, 6 Ir at 2.719", "bader_charge_e": -0.03}]}, "perfect_crystal_r2SCAN": {"space_group": "Fm-3m (225)", "unstrained_cell_to_which_the_indices_refer": {"a_ang": 3.845, "b_ang": 3.845, "c_ang": 3.845, "alpha": 90.0, "beta": 90.0, "gamma": 90.0}, "bulk_modulus_at_fixed_shape_and_sites_GPa": 377, "stress_xx_yy_zz_GPa_tension_positive": [-6.6, -6.6, -25.6], "atoms": [{"element": "Ir", "neighbours_ang": "6 Ir at 2.665, 6 Ir at 2.719", "bader_charge_e": 0.0}]}, "structure_r2SCAN": {"space_group": "P6_3/mmc (194)", "cell_ang": [[2.719, 0.0, 0.0], [1.359, 2.355, 0.0], [0.0, 0.0, 34.448]], "atoms_ang": ["Ir 0.000 0.000 0.003", "Ir 2.719 1.570 2.156", "Ir 1.359 0.785 4.313", "Ir 0.000 0.000 6.459", "Ir 2.719 1.570 8.615", "Ir 0.000 0.000 10.772", "Ir 1.359 0.785 12.917", "Ir 2.719 1.570 15.074", "Ir 0.000 0.000 17.227", "Ir 1.359 0.785 19.380", "Ir 2.719 1.570 21.537", "Ir 0.000 0.000 23.682", "Ir 1.359 0.785 25.839", "Ir 0.000 0.000 27.996", "Ir 2.719 1.570 30.141", "Ir 1.359 0.785 32.298"]}, "run_times": ["r²SCAN relaxation of the perfect crystal, in the DFT code (1 atoms): 14 s on 8 vCPUs (AMD EPYC).", "r²SCAN relaxation of a fault, with single points of it and of the perfect crystal, in the DFT code, in which at least one calculation stopped for want of memory (16 atoms): 901 s on 16 vCPUs (AMD EPYC).", "PBEsol search for the perfect crystal's volume, in the DFT code (1 atoms): 5 s on 8 vCPUs (AMD EPYC).", "PBEsol single points on r²SCAN's structures, in the DFT code (16 atoms): 173 s on 16 vCPUs (AMD EPYC).", "RPBE search for the perfect crystal's volume, in the DFT code (1 atoms): 4 s on 8 vCPUs (AMD EPYC).", "RPBE single points on r²SCAN's structures, in the DFT code (16 atoms): 72 s on 32 vCPUs (AMD EPYC).", "LDA search for the perfect crystal's volume, in the DFT code (1 atoms): 4 s on 8 vCPUs (AMD EPYC).", "LDA single points on r²SCAN's structures, in the DFT code (16 atoms): 116 s on 16 vCPUs (AMD EPYC)."]}